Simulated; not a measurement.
{"formula": "Cs2CdBr4", "space_group": "Pnma", "property": "phonon spectrum", "method": {"name": "harmonic phonons by finite displacements in r²SCAN+rVV10", "program": "The DFT code for the forces and phonopy 4.13 for the interpolation, with our own scripts for the force constants and sums", "known_error": "In our tests of r²SCAN on insulators without moments, the highest optical frequency at Γ, without any longitudinal shift, was typically 1.3% from the measured one (91 crystals) and the entropy at 298 K 1.2% (62), with nine in ten within about 6 and 4%, but one soft polar mode was 30% too low."}, "notes": ["The force constants are from frozen waves at 8 distinct wavevectors, on a superlattice that is at least 15 Å across.", "The LO–TO splitting is from Born charges and ε∞ found by perturbation theory with r²SCAN.", "The optical frequencies at Γ are without the shift of the longitudinal modes.", "The sums over the modes are given whether or not the crystal survives to each temperature, and leave out anharmonicity and thermal expansion.", "An instability between the calculated wavevectors could be missed, as could a weak one to a uniform strain.", "The Debye temperature is that of a Debye spectrum with the same mean frequency, and can lie far from the usual one, which rests on the sound waves.", "The dispersion's lines are in the reciprocal axes of the conventional cell, and run from Γ up to the wave that doubles the primitive cell. A point with * is interpolated, which is least sure for the lowest branches, and can make a real mode imaginary. At ζ = 0 the longitudinal modes have their shift for that direction.", "Wavevectors q are in the reciprocal axes of the conventional cell.", "The remaining notes are on the crystal's structure and ground state.", "A real form can lie above another if it is made at high pressure or temperature. DFT can also misrank two forms, as r²SCAN puts rutile above anatase, and hcp Co above bcc.", "The gap of a halide in r²SCAN+rVV10 is typically 25 to 35% too narrow, by our tests."], "caution": "Some of these results are doubtful; see the notes after them.", "values": {"has_imaginary_modes": null, "highest_frequency_cm-1": 210, "optical_frequencies_at_gamma_cm-1": [13, 14, 15, 18, 19, 19, 20, 20, 24, 24, 25, 29, 30, 32, 33, 33, 36, 36, 36, 38, 38, 38, 39, 40, 40, 43, 44, 45, 45, 45, 47, 47, 49, 50, 54, 56, 57, 59, 60, 62, 64, 64, 65, 65, 66, 66, 66, 66, 68, 68, 68, 69, 70, 70, 73, 74, 74, 76, 79, 80, 82, 85, 86, 87, 88, 170, 171, 171, 172, 183, 185, 187, 188, 188, 188, 188, 196, 198, 200, 201, 203], "highest_longitudinal_frequency_at_gamma_cm-1": 210, "frequencies_at_zone_boundary_cm-1": {"q = (0, 0, 1/2)": [9, 9, 12, 12, 14, 14, 18, 18, 19, 19, 24, 24, 27, 27, 29, 29, 32, 32, 32, 32, 35, 35, 37, 37, 39, 39, 40, 40, 43, 43, 46, 46, 48, 48, 48, 48, 51, 51, 56, 56, 60, 60, 63, 63, 64, 64, 66, 66, 66, 66, 68, 68, 69, 69, 70, 70, 72, 72, 76, 76, 78, 78, 83, 83, 86, 86, 88, 88, 170, 170, 172, 172, 184, 184, 188, 188, 188, 188, 196, 196, 199, 199, 202, 202], "q = (1/2, 0, 0)": [10, 10, 15, 15, 16, 16, 23, 23, 24, 24, 26, 26, 29, 29, 31, 31, 35, 35, 37, 37, 37, 37, 39, 39, 39, 39, 39, 39, 43, 43, 45, 45, 48, 48, 48, 48, 53, 53, 55, 55, 57, 57, 59, 59, 63, 63, 64, 64, 65, 65, 65, 65, 68, 68, 69, 69, 70, 70, 74, 74, 78, 78, 80, 80, 90, 90, 96, 96, 171, 171, 172, 172, 184, 184, 188, 188, 188, 188, 190, 190, 201, 201, 207, 207], "q = (0, 1/2, 0)": [11, 11, 17, 17, 21, 21, 24, 24, 27, 27, 27, 27, 29, 29, 31, 31, 31, 31, 38, 38, 40, 40, 40, 40, 41, 41, 45, 45, 45, 45, 46, 46, 50, 50, 53, 53, 54, 54, 55, 55, 57, 57, 60, 60, 62, 62, 65, 65, 67, 67, 68, 68, 71, 71, 73, 73, 76, 76, 77, 77, 79, 79, 80, 80, 82, 82, 84, 84, 170, 170, 170, 170, 181, 181, 181, 181, 197, 197, 197, 197, 199, 199, 203, 203], "q = (0, 1/2, 1/2)": [11, 11, 13, 13, 19, 19, 26, 26, 27, 27, 28, 28, 29, 29, 30, 30, 35, 35, 36, 36, 39, 39, 40, 40, 41, 41, 44, 44, 46, 46, 47, 47, 50, 50, 51, 51, 54, 54, 55, 55, 59, 59, 61, 61, 62, 62, 65, 65, 68, 68, 68, 68, 70, 70, 71, 71, 76, 76, 77, 77, 78, 78, 81, 81, 82, 82, 84, 84, 170, 170, 170, 170, 181, 181, 181, 181, 196, 196, 198, 198, 198, 198, 203, 203], "q = (1/2, 0, 1/2)": [14, 14, 15, 15, 16, 16, 23, 23, 24, 24, 24, 24, 31, 31, 31, 31, 32, 32, 34, 34, 38, 38, 40, 40, 41, 41, 44, 44, 46, 46, 46, 46, 46, 46, 47, 47, 51, 51, 52, 52, 56, 56, 56, 56, 63, 63, 65, 65, 66, 66, 66, 66, 68, 68, 69, 69, 71, 71, 75, 75, 77, 77, 79, 79, 91, 91, 93, 93, 172, 172, 172, 172, 185, 185, 188, 188, 188, 188, 190, 190, 202, 202, 205, 205], "q = (1/2, 1/2, 1/2)": [14, 14, 14, 14, 26, 26, 26, 26, 29, 29, 29, 29, 34, 34, 34, 34, 34, 34, 34, 34, 40, 40, 40, 40, 41, 41, 41, 41, 47, 47, 47, 47, 52, 52, 52, 52, 55, 55, 55, 55, 58, 58, 58, 58, 62, 62, 62, 62, 65, 65, 65, 65, 69, 69, 69, 69, 74, 74, 74, 74, 80, 80, 80, 80, 85, 85, 85, 85, 170, 170, 170, 170, 181, 181, 181, 181, 196, 196, 196, 196, 202, 202, 202, 202], "q = (1/2, 1/2, 0)": [17, 17, 17, 17, 26, 26, 26, 26, 27, 27, 27, 27, 30, 30, 30, 30, 37, 37, 37, 37, 40, 40, 40, 40, 43, 43, 43, 43, 46, 46, 46, 46, 53, 53, 53, 53, 55, 55, 55, 55, 58, 58, 58, 58, 60, 60, 60, 60, 65, 65, 65, 65, 69, 69, 69, 69, 77, 77, 77, 77, 79, 79, 79, 79, 85, 85, 85, 85, 170, 170, 170, 170, 181, 181, 181, 181, 196, 196, 196, 196, 202, 202, 202, 202]}, "dispersion_cm-1": {"(ζ, 0, 0)": {"ζ = 0": [0, 0, 0, 13, 14, 15, 18, 19, 19, 20, 21, 24, 24, 25, 29, 30, 32, 33, 33, 36, 36, 36, 38, 38, 38, 39, 40, 40, 43, 44, 45, 45, 45, 47, 48, 49, 50, 55, 56, 57, 59, 60, 63, 64, 64, 65, 65, 66, 66, 66, 66, 68, 68, 69, 69, 70, 71, 73, 74, 74, 76, 79, 80, 83, 85, 87, 88, 101, 170, 171, 172, 172, 183, 185, 187, 188, 188, 188, 188, 196, 200, 201, 203, 210], "ζ = 1/4*": [5, 9, 11, 14, 16, 18, 20, 21, 22, 23, 25, 26, 27, 28, 29, 29, 31, 33, 34, 34, 36, 37, 37, 38, 39, 40, 40, 41, 43, 44, 45, 45, 45, 47, 48, 49, 52, 55, 56, 57, 58, 60, 61, 63, 63, 64, 64, 64, 65, 66, 66, 67, 68, 69, 69, 70, 70, 70, 74, 74, 77, 78, 79, 82, 87, 89, 91, 99, 170, 171, 172, 172, 183, 185, 187, 188, 188, 188, 188, 194, 201, 201, 204, 209], "ζ = 1/2": [10, 10, 15, 15, 16, 16, 23, 23, 24, 24, 26, 26, 29, 29, 31, 31, 35, 35, 37, 37, 37, 37, 39, 39, 39, 39, 39, 39, 43, 43, 45, 45, 48, 48, 48, 48, 53, 53, 55, 55, 57, 57, 59, 59, 63, 63, 64, 64, 65, 65, 65, 65, 68, 68, 69, 69, 70, 70, 74, 74, 78, 78, 80, 80, 90, 90, 96, 96, 171, 171, 172, 172, 184, 184, 188, 188, 188, 188, 190, 190, 201, 201, 207, 207]}, "(0, ζ, 0)": {"ζ = 0": [0, 0, 0, 13, 14, 15, 19, 19, 20, 20, 21, 24, 24, 25, 29, 30, 33, 33, 36, 36, 36, 37, 38, 38, 39, 39, 40, 40, 43, 44, 45, 45, 47, 47, 49, 50, 52, 54, 56, 57, 59, 60, 62, 64, 65, 65, 66, 66, 66, 66, 67, 68, 69, 69, 70, 70, 73, 74, 74, 76, 77, 79, 80, 82, 85, 86, 87, 88, 170, 171, 171, 172, 183, 185, 187, 188, 188, 188, 196, 198, 200, 201, 201, 203], "ζ = 1/4*": [8, 10, 14, 18, 18, 18, 21, 21, 23, 25, 26, 26, 27, 28, 30, 30, 30, 34, 35, 37, 38, 38, 39, 40, 40, 41, 41, 42, 43, 45, 47, 47, 47, 47, 49, 50, 51, 53, 55, 56, 59, 59, 60, 62, 63, 64, 65, 66, 66, 67, 68, 69, 70, 70, 70, 71, 74, 75, 76, 77, 78, 80, 80, 81, 83, 84, 85, 86, 170, 170, 170, 171, 182, 183, 183, 184, 193, 193, 197, 198, 200, 200, 201, 203], "ζ = 1/2": [11, 11, 17, 17, 21, 21, 24, 24, 27, 27, 27, 27, 29, 29, 31, 31, 31, 31, 38, 38, 40, 40, 40, 40, 41, 41, 45, 45, 45, 45, 46, 46, 50, 50, 53, 53, 54, 54, 55, 55, 57, 57, 60, 60, 62, 62, 65, 65, 67, 67, 68, 68, 71, 71, 73, 73, 76, 76, 77, 77, 79, 79, 80, 80, 82, 82, 84, 84, 170, 170, 170, 170, 181, 181, 181, 181, 197, 197, 197, 197, 199, 199, 203, 203]}, "(0, 0, ζ)": {"ζ = 0": [0, 0, 0, 13, 14, 15, 18, 19, 19, 20, 20, 24, 24, 25, 29, 32, 33, 33, 34, 36, 36, 36, 38, 38, 38, 39, 40, 40, 43, 44, 45, 45, 45, 47, 47, 49, 51, 54, 56, 57, 59, 60, 62, 64, 65, 65, 66, 66, 66, 66, 68, 68, 69, 69, 70, 70, 72, 73, 74, 75, 79, 80, 82, 85, 85, 86, 87, 88, 170, 171, 171, 173, 183, 185, 188, 188, 188, 188, 196, 197, 198, 200, 201, 203], "ζ = 1/4*": [4, 6, 11, 13, 13, 14, 17, 18, 19, 20, 22, 24, 24, 27, 29, 31, 32, 33, 33, 33, 37, 37, 37, 38, 39, 40, 40, 40, 42, 43, 43, 45, 47, 48, 48, 48, 51, 53, 56, 57, 60, 61, 61, 64, 65, 65, 66, 66, 66, 66, 68, 68, 68, 69, 70, 70, 71, 73, 75, 76, 79, 79, 82, 84, 86, 86, 87, 88, 170, 171, 171, 172, 183, 185, 188, 188, 188, 188, 196, 197, 198, 200, 201, 203], "ζ = 1/2": [9, 9, 12, 12, 14, 14, 18, 18, 19, 19, 24, 24, 27, 27, 29, 29, 32, 32, 32, 32, 35, 35, 37, 37, 39, 39, 40, 40, 43, 43, 46, 46, 48, 48, 48, 48, 51, 51, 56, 56, 60, 60, 63, 63, 64, 64, 66, 66, 66, 66, 68, 68, 69, 69, 70, 70, 72, 72, 76, 76, 78, 78, 83, 83, 86, 86, 88, 88, 170, 170, 172, 172, 184, 184, 188, 188, 188, 188, 196, 196, 199, 199, 202, 202]}}, "density_of_states": {"bin_width_cm-1": 20, "percent_of_modes": [7, 22, 22, 24, 6, 0, 0, 0, 5, 11, 4]}, "mean_frequency_cm-1": 76, "mean_frequency_by_element_cm-1": {"Cs": 48, "Cd": 109, "Br": 82}, "debye_temperature_of_the_mean_frequency_K": 146, "widest_gap_cm-1": 68, "branch_groups": [{"branches": 68, "range_cm-1": [0, 101], "kinetic_energy_percent": {"Br": 54, "Cs": 35, "Cd": 10}}, {"branches": 4, "range_cm-1": [169, 173], "kinetic_energy_percent": {"Br": 94}}, {"branches": 12, "range_cm-1": [181, 210], "kinetic_energy_percent": {"Br": 61, "Cd": 39}}], "zero_point_energy_meV_per_atom": 14.2, "vibrational_free_energy_meV_per_atom": {"50 K": 10, "100 K": -2, "200 K": -43, "298 K": -96, "600 K": -303, "1000 K": -637}, "vibrational_entropy_J_per_K_mol_atoms": {"50 K": 17.0, "100 K": 30.7, "200 K": 46.8, "298 K": 56.5, "600 K": 73.8, "1000 K": 86.5}, "isochoric_heat_capacity_J_per_K_mol_atoms": {"50 K": 17.4, "100 K": 21.9, "200 K": 24.0, "298 K": 24.5, "600 K": 24.8, "1000 K": 24.9}, "isochoric_specific_heat_at_298_K_J_per_g_K": 0.246, "mean_on_site_force_constant_N_per_m": {"Cs": 22, "Cd": 112, "Br": 49}, "rms_displacement_along_one_axis_at_298_K_Å": null, "rms_displacement_along_one_axis_at_0_K_Å": null, "rms_displacement_by_axis_at_298_K_Å": null}, "structure": {"cell": {"a": 10.259, "b": 7.8, "c": 13.747}, "sites": [["Cs", "4c", 0.021, 0.25, 0.1688], ["Cs", "4c", 0.3808, 0.25, 0.9138], ["Cd", "4c", 0.2778, 0.25, 0.5768], ["Br", "4c", 0.0279, 0.25, 0.9022], ["Br", "4c", 0.1809, 0.25, 0.4017], ["Br", "8d", 0.1711, 0.5159, 0.6557]], "relaxed_in": "r²SCAN+rVV10", "starting_structure": "a measured one from the Crystallography Open Database"}, "ground_state": {"method": "r²SCAN+rVV10", "program": "dft", "energy_above_hull_meV_per_atom": 23, "magnetic_order": "none"}, "notes_on_the_results": {"notes": ["The zone's boundary is listed only where a wave doubles the cell. The softest mode there has 48% of its kinetic energy on Br, 37% on Cs and 15% on Cd, and moves the atoms mostly along b. Br moves furthest.", "A mode at Γ or on the zone's boundary is too soft, beside the calculation's noise, to be sure of its frequency or that it's real, so the displacements are unsettled and may be far off, and the sums at 50 to 200 K are less sure than the rest.", "The remaining notes are on the crystal's structure and ground state.", "Another structure of this formula, one built by analogy with a form of Cs₂CdCl₄, in space group I4/mmm, lies 17 meV per atom below the crystal."]}, "run_times": {"this_property": ["r²SCAN+rVV10 single point, 110 runs: from 14 s (28 atoms, 16 k-points) to 55 s (56 atoms, 8 k-points) on 16 vCPUs (AMD EPYC), summing to 57 min.", "r²SCAN DFPT permittivity and Born charges with their ground state (28 atoms, 12 k-points, further k-points of its own for the field's response): 69 s on 16 vCPUs (AMD EPYC).", "phonopy, phonon spectrum and thermal properties from given force constants (28 atoms): 6 s on 4 vCPUs (AMD EPYC).", "phonopy, phonon density of states from given force constants (28 atoms): 3 s on 4 vCPUs (AMD EPYC).", "phonopy, phonon dispersion from given force constants (28 atoms): 3 s on 4 vCPUs (AMD EPYC).", "Together these used 16 vCPU-hours."]}}